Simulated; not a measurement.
{"formula": "BeS", "space_group": "F-43m", "property": "barrier to an ion's migration", "of": {"ion": "Be", "charge": 2, "mechanism": "vacancy", "path": "the easiest"}, "method": {"name": "r²SCAN in a supercell, on paths from nudged elastic bands in the learned potential PET-MAD", "program": "The DFT code, with UPET 0.3.1 and ASE 3.30 for the paths", "known_error": "For doubly charged ions in crystals without moments we have compared only four barriers with measurements, which plain r²SCAN missed by 0.1 to 0.3 eV, three of them too low."}, "notes": ["The barrier is the least energy, above the lowest form of one isolated vacancy, at which the hops that were found join into an endless path. The energy to make the vacancy, its binding to other defects, and zero-point motion are left out.", "The potential's own values and the size corrections come from structures that the learned potential PET-MAD relaxed and DFT didn't. The potential was trained on r²SCAN, and has no notion of charge.", "Each energy has its own size correction, for the strain between the defect and its periodic copies, which the potential finds in a cell of 324 atoms. By a sum over point charges, the charge's interaction with its copies makes the barrier too high by about 0.9 eV divided by the static permittivity, which wasn't calculated.", "The search follows a limited number of forms and hops, and can miss a lower path.", "Fixed settings of the search for hops, unless a run says otherwise: BFGS relaxes the defect's forms to 0.015 eV/Å or for 150 steps, whichever comes first. A band starts with 5 to 9 images between its ends, and has springs of 1 eV/Å² and the improved tangent. FIRE moves it to 0.3 eV/Å or for 25 steps, and then, with its top image climbing and looser limits for the others, to 0.04 eV/Å or for 80 steps. A band that passes a resting place is split there. A top image that hasn't settled is then moved on its own, by BFGS. A hop is given up if its ends relax to other places, if over 0.12 eV/Å is left on its top image, or if an atom jumps over 2.2 Å between images. In a larger cell BFGS relaxes each form and saddle to 0.01 eV/Å or for 110 steps, with a saddle kept from moving along its band. Any band still running 120 minutes into the search is stopped, and so is any relaxation at 180 minutes.", "Fixed settings of DFT's correction of a hop: it takes up to 10 quasi-Newton steps, which start from the potential's force constants and move no atom over 0.2 Å. They end once the next is predicted to change the energy by under 0.02 eV, or 0.06 after the last that is allowed, and that change is added. A saddle whose first forces reach 0.15 eV/Å (rms) is also tested by a step off it, if any step is left.", "The remaining notes are on the crystal's structure and ground state.", "The gap in r²SCAN is typically 20 to 30% too narrow, by our tests."], "values": {"barrier_eV": 1.65, "path_crosses_the_crystal": "in all three directions", "hops_calculated_in_DFT": [{"between": "two Be sites", "length_Å": 3.44, "direction": "along ⟨110⟩", "saddle_above_the_lowest_form_eV": 1.65}], "neighbours_of_the_moving_ion": {"at_the_limiting_saddle": "1 S at 1.95 Å, 4 more S at 2.44 Å and 2 Be at 2.70 Å", "nearest_other_atom_there": "S at 3.20 Å", "nearest_S_there_had_they_not_moved": "1.75 Å", "nearest_S_when_it_is_on_its_lattice_site": "4 at 2.11 Å"}, "size_correction_in_the_barrier_eV": -0.04, "by_the_learned_potential_alone": {"barrier_eV": 1.53, "energies_along_the_limiting_hop_without_size_correction_eV": [0.0, 0.38, 0.95, 1.37, 1.57, 1.4, 0.98, 0.4, 0.0], "limiting_hop_bows_by_Å": 0.6}}, "structure": {"cell": {"a": 4.869}, "sites": [["Be", "4a", 0, 0, 0], ["S", "4c", 0.25, 0.25, 0.25]], "relaxed_in": "r²SCAN", "starting_structure": "a measured one from the Crystallography Open Database"}, "ground_state": {"method": "r²SCAN", "program": "dft", "energy_above_hull_meV_per_atom": 0, "magnetic_order": "none"}, "notes_on_the_results": {"notes": ["The supercell has 54 atoms and repeats every 10.3 Å, with the crystal's lattice held. The vacancy is made by removing Be²⁺, against a uniform background charge, so no polaron goes with it.", "On the potential's vacancy and saddle, r²SCAN found forces of 0.22 eV/Å (rms). Relaxing them in r²SCAN moved atoms by up to 0.10 Å. That took 1 step for the vacancy and 2 steps for the saddle.", "In the supercell the potential has 1.57 eV for the saddle that limits its own easiest path, and on the same structures, with no atom moved, a second potential, PET-OMat, has 1.48 eV."]}, "run_times": {"this_property": ["The learned potential PET-MAD, relaxations and nudged elastic bands for a vacancy's hops (53 atoms, at least 2 paths, minima and saddles relaxed again with 323 atoms): 2.2 min on 16 vCPUs (Intel Xeon).", "The learned potential PET-MAD, finite-difference Hessian to precondition DFT's steps, 2 runs (53 atoms): 30 to 33 s each on 4 vCPUs (AMD EPYC).", "r²SCAN single point, 6 runs (53 atoms, 1 k-point, charged cell): 8 to 15 s each on 4 vCPUs (Intel Xeon), summing to 72 s.", "Together these used 44 vCPU-minutes."]}}